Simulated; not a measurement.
{"formula": "MgFeV(P2O7)2", "space_group": "P1", "property": "effective masses", "method": {"name": "r²SCAN+U without spin–orbit coupling or phonons, as the bare bands' conductivity masses, averaged over each edge's carriers at 300 K", "program": "The DFT code and BoltzTraP2 26.3.1"}, "notes": ["A carrier's mass is the harmonic mean over directions.", "The distance to the next band is the least at one k-point, among the states within 0.1 eV of the edge.", "A density-of-states mass is that of one band with both spins which would hold as many carriers.", "The moments are held in their order, which a real crystal may have lost at 300 K. Another order, even of nearly the same energy, can halve or double a heavy mass.", "Values are capped at 50 mₑ. A heavier mass is only rough, and the interpolation's noise can make it far too light.", "These masses can depend strongly on the U, and with the same U two codes differed by a quarter in one of our tests. Real carriers in such a crystal may hop as small polarons, which are left out.", "Coordinates of k are in the reciprocal axes of the conventional cell.", "The remaining notes are on the crystal's structure and ground state.", "In our tests on oxides, the gap in r²SCAN with a U missed measured ones by 0.5 eV on average, and was about as often too wide as too narrow.", "r²SCAN+U can choose the wrong magnetic order, or give one to a crystal that really has none."], "caution": "Some of these results are doubtful; see the notes after them.", "values": {"electron_mass_mₑ": "over 50", "electron_masses_by_direction_mₑ": {"at 18° from b": "over 50", "at 18° from the normal to the bc plane": "over 50", "normal to the ab plane": "over 50"}, "electron_density_of_states_mass_mₑ": 24, "effective_density_of_conduction_states_at_300_K_per_cm3": 3e+21, "conduction_bottom_at": "Γ", "distance_to_the_next_conduction_band_of_its_spin_eV": 0.02, "distance_to_the_conduction_bottom_of_the_other_spin_eV": 1.9, "hole_mass_mₑ": 27, "hole_masses_by_direction_mₑ": {"at 7° from a": 12, "at 9° from the normal to the ab plane": 39, "at 2° from the normal to the ac plane": "over 50"}, "hole_density_of_states_mass_mₑ": 11, "effective_density_of_valence_states_at_300_K_per_cm3": 9.2e+20, "valence_top_at": "zone-boundary point k = (0.5, 0, −0.5)", "distance_to_the_next_valence_band_of_its_spin_eV": 0.03, "distance_to_the_valence_top_of_the_other_spin_eV": 1.65}, "structure": {"cell": {"a": 4.916, "b": 6.769, "c": 8.079, "alpha": 93.91, "beta": 92.62, "gamma": 105.58}, "sites": [["Mg", "1a", -0.0154, 0.0006, 0.0021], ["Fe", "1a", 0.7456, 0.4897, 0.167], ["V", "1a", 0.8001, 0.0647, 0.6184], ["P", "1a", 0.1629, 0.2612, 0.3144], ["P", "1a", 0.2011, 0.8564, 0.4038], ["P", "1a", 0.411, 0.3142, 0.8084], ["P", "1a", 0.4507, 0.7447, 0.9122], ["O", "1a", 0.0217, 0.2739, 0.4727], ["O", "1a", 0.0386, 0.8854, 0.5531], ["O", "1a", 0.0689, 0.6561, 0.2994], ["O", "1a", 0.1046, 0.1817, 0.807], ["O", "1a", 0.1708, 0.0246, 0.2708], ["O", "1a", 0.1747, 0.7821, 0.9522], ["O", "1a", 0.3929, 0.5426, 0.7886], ["O", "1a", 0.4648, 0.3964, 0.3187], ["O", "1a", 0.5146, 0.8975, 0.4448], ["O", "1a", 0.5466, 0.3085, 0.9801], ["O", "1a", 0.5737, 0.259, 0.6681], ["O", "1a", 0.6369, 0.7233, 0.0668], ["O", "1a", 0.645, 0.9147, 0.825], ["O", "1a", 0.9812, 0.2751, 0.1564]], "relaxed_in": "r²SCAN+U (U = 2.5 eV on Fe and 1 eV on V)", "starting_structure": "a calculated one from the Alexandria database"}, "ground_state": {"method": "r²SCAN+U", "program": "dft", "energy_above_hull_meV_per_atom": 30, "magnetic_order": "ferrimagnetic", "kind_of_order_is_decided_in_this_method": false}, "notes_on_the_results": {"notes": ["Electrons, whose edge lies at Γ: 99 mₑ at 18° from b, 170 at 18° from the normal to the bc plane and 960 normal to the ab plane, with a harmonic mean of 180. Their density-of-states mass, that of one band with both spins which would hold as many carriers as all their valleys do, is 24.0 mₑ. At the edge's own wavevector, the next band of its spin lies 0.07 eV higher. Among the states within 0.1 eV of the edge, that vertical distance falls to about 0.02 eV. The other spin's edge lies about 1.90 eV higher.", "Holes, whose edge lies at the zone-boundary point k = (0.5, 0, −0.5): 12.5 mₑ at 7° from a, 39.2 at 9° from the normal to the ab plane and 190 at 2° from the normal to the ac plane, with a harmonic mean of 27.1. Their density-of-states mass, that of one band with both spins which would hold as many carriers as all their valleys do, is 11.0 mₑ. At the edge's own wavevector, the next band of its spin lies 0.14 eV lower. Among the states within 0.1 eV of the edge, that vertical distance falls to about 0.03 eV. The other spin's edge lies about 1.65 eV lower.", "The gap of these bands, 1.20 eV, is well under HSE06's, 2.44, but HSE06 can overstate the gaps of such compounds, so either may be the nearer.", "The remaining notes are on the crystal's structure and ground state.", "The magnetic order is undecided, since the lowest states are too close to rank with confidence."], "on_the_method": {"known_error": "We have no test on magnets or on bands as narrow as its electrons' and holes', whose masses depend strongly on the functional and the U, and whose real carriers often hop as small polarons."}}, "run_times": {"this_property": ["r²SCAN+U single point with band energies, 5 runs (21 atoms, 160 k-points, spin-polarised): from 50 s (bands at 1 k-point) to 86 s (bands at 320 k-points) on 16 vCPUs (AMD EPYC), summing to 5.9 min.", "BoltzTraP2, band interpolation and Boltzmann transport (21 atoms, 6 bands, 247 irreducible k-points): 4 s on 4 vCPUs (AMD EPYC).", "Together these used 94 vCPU-minutes."]}}